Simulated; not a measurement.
{"fragment": "CH3", "formula": "CH3", "face": "NbSi₂(10-12)", "about": "Part of a network of reactions for the thermal atomic layer deposition of NbSi2 on itself. The slab was cut from the crystal at rev-vdW-DF2's lattice (a = 4.810, c = 6.607 Å), and is 7.6 Å thick, with its lowest 52% of atoms held and Si outermost. In rev-vdW-DF2 it had the lowest surface energy, by only 1 to 3%, of 24 endings of 6 low-index faces that aren't polar, each in its smallest cell, at chemical potentials midway between those of the film's equilibria with its two neighbouring solids. In rev-vdW-DF2's tests of this slab with Cl, CO and an adatom, a finer k-mesh than the energies' moved an energy of adsorption by up to 0.006 eV (0.5%), a wider cell (where the site was the same) by 0.01 eV (1.0%), and more held layers by 0.03 eV (2.5%), where the percentages are of those energies' mean size.", "method": "Plane-wave PAW DFT. rev-vdW-DF2 made the structures and vibrations, from starts that learned potentials proposed, and r²SCAN+rVV10, optB88-vdW and RPBE are single points on those structures. optB88-vdW is close kin to rev-vdW-DF2, so their agreement shows little, and RPBE has no dispersion, so it binds large fragments too weakly. A star marks what is adsorbed. Each fragment is alone in its cell on a clean face, where a film that grows is crowded and rough. Energies are electronic, with no zero-point energy unless they say so. The slab is Nb27Si60, with its lowest 45 atoms held, in a cell of 1.53 nm² by 22.5 Å, with a dipole correction. Its k-mesh is 2×2 shifted for structures and 3×3 shifted for energies, which are extrapolated from a Gaussian smearing of 0.2 eV. Each energy had a search for lower electronic states. rev-vdW-DF2's also tested for a magnet, and the other methods have spin only where it found one. Free molecules and solids were relaxed in rev-vdW-DF2 too, in cells and meshes of their own, and each method has one cutoff for them and the slab. Atoms count as bonded within 1.22 times the sum of their covalent radii plus 0.1 Å, and hollows of different stacking aren't told apart. Wavenumbers are with the slab held still, so by the reduced mass the stretch of a bond to one of its atoms is too low, by up to about half where that atom is much the lighter.", "search": "The learned potential PET-MAD relaxed 32 starts, which were made by docking it at random sites. It then tried 16 changes to the lowest. Another learned potential relaxed 96 more starts. DFT relaxed 5 of the proposed structures.", "known_errors": ["Against 9 binding energies of H, O and small molecules on Ru, Rh and Ir, derived from measurements, the mean absolute error was 0.33 eV (29% of the mean size) in rev-vdW-DF2, 0.49 (43%) in r²SCAN+rVV10, 0.33 (29%) in optB88-vdW and 0.29 (25%) in RPBE. In rev-vdW-DF2, all of them were too strong. RPBE's error is mostly that of NH₃ and two alkanes, which it binds too weakly or not at all. In rev-vdW-DF2, 7 differences between them of over 0.2 eV (0.61 on average) were 25% off, and 100% had the right sign. So rev-vdW-DF2 missed our pass mark (0.2 eV and 25%, with differences under 50% off and 85% right in sign). Trends between faces are barely tested. No measured case had a halogen, a precursor or a large ligand, or was on Mo or a compound.", "A random 75 early fragments were searched again, about three times as hard and from another seed. In rev-vdW-DF2 that found a state over 0.1 eV lower (3% of a mean formation energy) in 6 of them, by at most 0.8 eV. The larger ones among them had had about 50 to 65 starts on PET-MAD, where later ones have 112."], "adsorption_energy_eV": {"reaction": "CH3(g) → CH3*", "unpaired_electrons_in_the_gas": 1, "rev-vdW-DF2": -2.55, "r²SCAN+rVV10": -2.52, "optB88-vdW": -2.48, "RPBE": -2.03, "range": "0.52 eV, 22% of their mean size (0.07 eV without RPBE)", "signs": "agree"}, "formation_energy_eV": {"reaction": "CH4(g) → CH3* + 0.5 H2(g)", "rev-vdW-DF2": -0.09, "r²SCAN+rVV10": -0.17, "optB88-vdW": -0.07, "RPBE": 0.34, "range": "0.51 eV, 304% of their mean size (0.10 eV without RPBE)", "signs": "differ, but only by RPBE's"}, "desorption": {"about": "Whole, by detailed balance with an ideal gas, assuming that every collision sticks with no barrier, on 15 sites a nm². It may react sooner. The adsorbate's atoms vibrate harmonically on a rigid slab, with imaginary modes and those under 50 cm⁻¹ raised to that, which understates the entropy of what is loosely bound.", "°C": [200, 300, 400], "rev-vdW-DF2_zero_point_change_on_adsorbing_eV": 0.15, "free_energy_of_adsorption_at_10_Pa_eV": {"rev-vdW-DF2": [-1.28, -1.03, -0.79], "r²SCAN+rVV10": [-1.25, -1.0, -0.75], "optB88-vdW": [-1.21, -0.96, -0.72], "RPBE": [-0.76, -0.51, -0.26]}, "log10_rate_constant_per_s": {"rev-vdW-DF2": [-9.3, -4.8, -1.7], "r²SCAN+rVV10": [-9.0, -4.5, -1.4], "optB88-vdW": [-8.6, -4.2, -1.1], "RPBE": [-3.7, -0.2, 2.3], "range": [5.6, 4.6, 4.0], "range_without_RPBE": [0.7, 0.6, 0.6]}}, "in_rev-vdW-DF2": {"bonded": "C to 1 Nb and 1 Si; H to 1 Nb", "bonds_to_the_slab_Å": {"C1–Si(s)": [1.92], "C1–Nb(s)": [2.67], "H4–Nb(s)": [2.18]}, "own_bonds_Å": {"C1–H2": 1.1, "C1–H3": 1.1, "C1–H4": 1.13}, "bader_charge_e": -0.66, "bader_charges_e": {"C1": -0.74, "H2": 0.05, "H3": 0.05, "H4": -0.03}, "work_function_eV": {"clean": 4.98, "with_it": 4.68}, "d_band_centre_of_the_bonded_atoms_when_clean_eV": 0.64, "largest_move_of_a_slab_atom_Å": 0.1, "wavenumbers_cm-1": "150 224 238 498 689 745 1278 1303 1419 2611 2967 3034", "poses_and_their_eV_above_it_on_the_structures_mesh": [["C to 1 Nb and 1 Si; H to 1 Nb", 0.0], ["C to 1 Nb and 1 Si; H to 1 Nb", 0.04], ["C to 1 Nb and 1 Si; H to 1 Nb", 0.13], ["C to 1 Si", 0.3]], "structure_Å": "C1 0.00 0.00 1.48; H2 0.27 -0.83 2.15; H3 -0.70 0.68 1.99; H4 0.95 0.61 1.40; Nb(s) 1.42 0.48 -0.73; Si(s) -0.94 -0.75 -0.02"}, "run_times": ["a search for a fragment's poses with the learned potential PET-MAD (91 atoms): 229 s on 16 vCPUs (Intel Xeon).", "relaxations with a learned potential, and not DFT (91 atoms): 12 s on one shared H100.", "rev-vdW-DF2 relaxation of a slab, 6 runs (87 to 91 atoms): 33 to 296 s each on 16 vCPUs (AMD EPYC, Intel Xeon).", "rev-vdW-DF2 single point on a slab, with a search for lower electronic states, 3 runs (87 to 91 atoms): 16 to 177 s each on 16 vCPUs (AMD EPYC).", "r²SCAN+rVV10 single point on a slab, with a search for lower electronic states, 2 runs (87 to 91 atoms): 115 to 126 s each on 16 vCPUs (AMD EPYC).", "optB88-vdW single point on a slab, with a search for lower electronic states, 2 runs (87 to 91 atoms): 36 to 50 s each on 16 vCPUs (AMD EPYC).", "RPBE single point on a slab, with a search for lower electronic states, 2 runs (87 to 91 atoms): 31 to 48 s each on 16 vCPUs (AMD EPYC).", "rev-vdW-DF2 force constants of an adsorbate by finite differences in the DFT code (91 atoms): 722 s on 16 vCPUs (Intel Xeon)."]}